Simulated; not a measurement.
{"formula": "NdPS", "space_group": "Pnma", "property": "surface energy and band edges", "of": {"face": "(1 0 0)", "termination": "P, with NdS at 1.00 Å beneath it as cut"}, "method": {"name": "r²SCAN on a slab", "program": "our DFT code", "known_error": "In our r²SCAN tests on ten faces, ionisation energies were 0.8 eV too low on average and up to 1.7 (MgO and ZnO), and seven faces' affinities 0.4 eV off on average and up to 1.2; the surface energy is untested."}, "notes": ["The band edges given are the crystal's own.", "The surface stress is rough: in our test on one face of a metal, it went from 0.8 to 1.9 N/m with the mesh and the thickness.", "The cut breaks 8.4 Nd–P (3.21 to 3.26 Å) and 8.4 Nd–S (2.83 to 2.94 Å) bonds per nm², for the two new faces together.", "The band edges leave out the 4f levels of Nd, which may really lie in the gap and set the ionisation energy or the affinity.", "The slab is bare and stoichiometric. A learned potential (PET-OMat) chose its cut and starting positions, from which r²SCAN relaxed it, with its middle held. A reconstruction may have been missed.", "The remaining notes are on the crystal's structure and ground state.", "Nd is calculated as trivalent, with its 4f electrons held in the core, so their moment and levels are left out. Its PAW file is pslibrary's, regenerated with an added f projector that was set by agreement with VASP."], "caution": "Some of these results are doubtful; see the notes after them.", "structure": {"cell": {"a": 5.586, "b": 5.517, "c": 17.196}, "sites": [["Nd", "4c", 0.0164, 0.25, 0.148], ["Nd", "4c", 0.483, 0.25, 0.8626], ["P", "8d", 0.1949, 0.5451, 0.9972], ["S", "4c", 0.0124, 0.25, 0.3175], ["S", "4c", 0.4844, 0.25, 0.6894]], "relaxed_in": "r²SCAN", "starting_structure": "a calculated one from the Materials Project", "slab": {"atoms": 72, "thickness_A": 16.8, "surface_cell": {"a": 5.52, "b": 17.2, "gamma": 90.0}}}, "values": {"surface_energy_J_per_m2": 0.75, "ionisation_energy_eV": 4.3, "electron_affinity_eV": 3.8, "work_function_eV": 3.66, "gap_at_face_eV": 0.0, "tensile_surface_stress_averaged_over_directions_N_per_m": 0.5, "outer_atoms_move_out_from_slab_middle_A": {"P": -0.1}}, "ground_state": {"method": "r²SCAN", "program": "our DFT code", "energy_above_hull_meV_per_atom": 0, "magnetic_order_without_4f_moments": "none"}, "notes_on_the_results": {"notes": ["The face has states of its own at the Fermi level. Moments or a larger reconstruction could open a gap and lower the energy.", "In the slab's middle the Fermi level lies 0.1 eV above the crystal's gap. In a thick crystal, charge would pass between the face and the inside and bend the bands, so the ionisation energy and the affinity may be too high by about as much.", "A calculation of the band edges in HSE06 failed.", "The remaining notes are on the crystal's structure and ground state.", "Learned potentials relaxed some other structures of this formula and put them higher, and DFT didn't calculate them, so one may still be lower.", "In r²SCAN, a gap as narrow as this crystal's is often half the real one, or less."]}, "run_times": {"this_property": ["The learned potential PET-OMat, first guess at the structure, which DFT may not use (24 atoms): 10 s on 4 vCPUs (Intel Xeon).", "The learned potential PET-OMat, screening and relaxations of candidate slabs, 3 runs (at most 128 atoms): from 63 s (1 face) to 3.6 min (12 faces) on 16 vCPUs, summing to 5.8 min.", "Our DFT code, r²SCAN relaxation in a fixed cell, 7 runs (cell with vacuum): from 14 s (48 atoms, 16 k-points, 2 steps) to 3.1 min (72 atoms, 21 k-points, 5 steps) on 16 vCPUs, summing to 7.0 min.", "Our DFT code, r²SCAN single point, 3 runs (cell with vacuum): from 20 s (24 atoms, 9 k-points) to 53 s (48 atoms, 3 k-points) on 4 vCPUs (Intel Xeon), summing to 2.0 min.", "Our DFT code, r²SCAN single point, 10 runs: from 7 s (24 atoms, 84 k-points) to 4.5 min (72 atoms, 40 k-points, cell with vacuum) on 16 vCPUs, summing to 8.3 min.", "Our DFT code, r²SCAN single point with band energies, 3 runs (cell with vacuum): from 52 s (72 atoms, 12 k-points, bands at 13 k-points) to 4.5 min (72 atoms, 40 k-points, bands at 18 k-points) on 16 vCPUs, summing to 6.5 min.", "Our DFT code, r²SCAN single point with band energies (24 atoms, 36 k-points, bands at 1 k-point): 18 s on 4 vCPUs (Intel Xeon).", "Our DFT code, HSE06 single point with band energies (24 atoms, 36 k-points, bands at 5 k-points): 6.8 min on 32 vCPUs (Intel Xeon).", "Our DFT code, HSE06 single point, 2 runs (cell with vacuum): 3.4 min (24 atoms, 9 k-points) and 27 min (48 atoms, 3 k-points) on 16 vCPUs (Intel Xeon).", "Our DFT code, HSE06 single point, unfinished (48 atoms, 8 k-points, cell with vacuum): 5.0 h on 16 vCPUs (Intel Xeon).", "Together these used 99 vCPU-hours.", "These runs were for 3 cuts of its faces together."]}}